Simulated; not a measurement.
{"material": "amorphous SiO₂/largely crystalline HfO₂ with an oxide layer of Sn, at 10.9×10¹⁴ cations/cm²", "family": "thinner and thicker dipole layers between amorphous silica and largely crystalline hafnia", "design": {"dopant": "Sn", "codopant": null, "share": 50, "cations": 12}, "added_cations_1e14_per_cm2": {"Sn": 10.88}, "method": "Learned potentials made this structure. NEP89 quenched the two films, and PET-MAD relaxed them, and then, with every mass set to 25 u, melted the middle of the stack at 5000 K, held it at 3200 K for 4.5 ps, cooled it to 1400 K in 9 ps and then to 100 K, and relaxed it. r²SCAN at 500 eV (PAW, Γ point, dipole correction) then relaxed it for up to 12 steps, towards 0.12 eV/Å. Atoms tagged 0 stayed where the potentials put them, and those tagged 2 moved as one body. The undoped stacks' and crystalline oxides' values were calculated beforehand in the DFT code, with the same PAW files. A threshold shift is the vacuum step of a blank, which is the same stack with a layer of HfO₂, less this stack's. The blank's layer has as many cations as this one. What HSE06 adds to the blank is taken from a blank with eight. No cell was tested for whether bonds still join the silica to the hafnia.", "check_against_measurements": "At this dose the method failed its check. With La, Al and Y, mean shifts from the blank were 0.37 V off, where predicting no shift gives 0.29, though the three came out in the measured order. From the stack with no layer, which wasn't the check's zero, they were 0.20 V off. The measured values were interpolated or scaled from other doses, and the other elements and quantities are unchecked at this one. No measured shift was compared for Sn.", "limits": "There is no silicon channel, gate metal or fixed charge, and the layer was put at the interface by hand. The potentials have no explicit long-range electrostatics. PET-MAD's energies favour large dipoles more than r²SCAN's do, so it probably exaggerates differences between layers. The slab's free faces can set its gap. The melt's height is fixed by an assumed volume for each oxide, which the added thickness mostly repeats.", "note": "This is one small glass. Its step scatters from glass to glass by 0.6 to 1.2 V, depending on the layer, so only the mean of many is a prediction. A state's shares are as the DFT code divides it among the atoms, and another division would give other shares.", "zero_of_the_shifts": "The blank only adds HfO₂ to HfO₂, which should shift nothing, yet its vacuum step lies 0.41 ± 0.05 V from that of the stack with no layer, for an unknown cause. So the zero of these shifts is unsure by about that much, and those from the blank were mostly more negative than the measured ones.", "threshold_shift_of_all_cells_V": {"mean": 0.073, "standard_error": 0.07, "cells": 122, "mean_from_the_stack_with_no_layer": 0.473}, "r2SCAN": {"vacuum_step_hafnia_less_silica_eV": -1.358, "slab_gap_eV": 2.658, "highest_filled_state_shares": {"O": 0.97, "Si": 0.01, "Hf": 0.01, "Sn": 0.02}, "lowest_empty_state_shares": {"O": 0.59, "Si": 0.03, "Hf": 0.04, "Sn": 0.35}, "threshold_shift_V": 0.106, "largest_force_left_eV_per_angstrom": 0.083, "dopants": {"Sn": {"effective_coordination_number": 5.06, "oxygen_bond_angstrom": 2.028, "share_of_its_oxygens_on_Si": 0.44, "share_of_its_oxygens_on_Hf": 0.37}}, "Si_O_Si_bridges": 38, "oxygens_on_one_Si": 20, "O_O_bonds": 0}, "structure_from_the_learned_potentials": {"cell_angstrom": [10.5, 10.5, 31.0], "elements": "O O O O Si O O Si Si Si O O Si O O O O Si Si O O O O O Si Si O Si O O O O O Si Si Si O Si Si Si Si O O O O O O Si O O O O O O O O O O Si Si Si O O Si O O Si O O O Si O O O Hf O O Hf O O O Hf O O Hf O Hf Hf O O O O Hf Hf Hf O O O Hf Hf O O O O O O O Hf Hf Hf Hf O O Hf Hf O O O O Hf O O Hf Hf O Hf O Hf O O O Hf O O O O O O Hf O O O O O O O O O O O O Sn O Sn O O O O O O O Sn O O Sn Sn O Sn Sn O Sn Sn O O O Sn O Sn Sn O", "tags": "010010111110011101101110100110101000000001110010011010100001000001101110212112121222212221121112211222222211111112221111121121121212121222221211111111111111111111111111111111111111", "positions_angstrom": [[6.782, 2.084, 7.605], [7.887, 6.615, 16.214], [2.41, 1.189, 8.402], [6.141, 0.869, 5.365], [1.091, 5.798, 14.364], [6.708, 7.78, 6.633], [3.646, 9.183, 13.649], [8.932, 2.35, 11.28], [10.204, 4.823, 9.868], [3.756, 8.107, 18.468], [1.993, 9.56, 15.802], [4.824, 8.987, 5.486], [7.979, 6.825, 7.052], [3.892, 3.516, 9.932], [4.787, 5.992, 10.066], [9.52, 6.12, 10.498], [10.348, 5.186, 8.287], [2.517, 0.394, 9.826], [8.599, 7.373, 10.022], [9.706, 1.882, 8.007], [1.665, 1.387, 10.874], [10.284, 0.8, 17.725], [7.526, 2.496, 12.046], [5.014, 4.557, 7.802], [5.238, 0.898, 11.276], [10.426, 5.354, 6.671], [1.465, 5.712, 6.22], [3.251, 10.106, 14.926], [2.057, 9.389, 9.491], [2.702, 5.34, 8.497], [1.128, 4.574, 10.585], [10.083, 3.88, 6.115], [9.948, 2.278, 12.595], [9.359, 0.531, 8.842], [7.016, 2.098, 5.992], [4.957, 0.007, 6.093], [5.346, 5.989, 5.543], [6.513, 0.741, 8.462], [1.21, 9.049, 8.125], [5.143, 7.518, 6.153], [9.977, 2.309, 6.461], [7.089, 7.05, 10.511], [9.341, 8.584, 10.804], [0.645, 6.465, 15.772], [9.336, 6.486, 6.176], [7.905, 10.429, 8.48], [3.918, 0.297, 10.553], [2.366, 6.455, 7.37], [0.948, 1.643, 6.126], [5.732, 10.215, 12.277], [6.199, 1.134, 9.992], [7.331, 5.355, 7.241], [1.054, 6.912, 13.182], [8.602, 1.874, 5.652], [9.245, 3.573, 10.268], [1.222, 7.476, 7.916], [6.362, 3.542, 5.592], [3.753, 7.246, 7.016], [2.174, 0.802, 6.806], [5.12, 8.882, 13.014], [5.979, 4.816, 6.522], [10.334, 9.829, 8.401], [5.356, 10.391, 7.691], [4.13, 4.898, 9.118], [1.809, 9.721, 6.778], [5.017, 7.65, 11.991], [5.801, 6.436, 11.265], [3.577, 0.885, 5.986], [9.26, 1.008, 10.407], [6.065, 5.195, 12.263], [5.584, 9.566, 16.813], [8.545, 7.534, 8.371], [7.68, 5.634, 23.808], [4.083, 4.959, 20.326], [2.428, 6.753, 24.105], [2.39, 6.956, 21.901], [4.638, 10.354, 15.751], [9.43, 1.502, 24.106], [7.594, 7.155, 19.927], [7.677, 8.16, 23.616], [5.968, 3.495, 20.209], [4.178, 4.17, 25.205], [4.17, 2.913, 23.622], [5.928, 8.126, 25.568], [2.427, 1.504, 24.106], [7.167, 9.082, 16.542], [5.93, 6.752, 24.1], [4.177, 9.419, 25.203], [2.43, 5.319, 25.635], [9.577, 3.6, 16.663], [0.554, 7.187, 19.974], [0.675, 8.16, 23.619], [7.688, 8.562, 21.446], [9.42, 0.467, 19.695], [4.162, 3.034, 21.395], [5.931, 5.318, 25.629], [0.676, 2.91, 23.624], [5.954, 9.518, 21.487], [6.045, 1.814, 18.854], [5.929, 1.502, 24.105], [9.429, 2.874, 25.577], [2.426, 8.126, 25.574], [5.928, 0.066, 25.632], [2.429, 0.068, 25.633], [4.178, 0.387, 23.813], [7.678, 2.91, 23.621], [6.579, 5.507, 18.217], [9.347, 5.89, 20.384], [7.602, 2.796, 21.493], [0.746, 2.785, 21.348], [4.412, 8.333, 21.586], [4.292, 1.585, 19.932], [9.35, 9.653, 21.54], [0.678, 9.415, 25.204], [7.679, 9.414, 25.202], [9.429, 0.065, 25.633], [2.396, 4.037, 21.729], [2.696, 9.413, 21.473], [5.896, 6.839, 21.954], [7.723, 4.549, 16.85], [10.5, 4.646, 13.984], [7.679, 0.385, 23.815], [2.143, 5.566, 20.426], [6.014, 5.621, 20.088], [9.427, 8.123, 25.571], [0.704, 8.577, 21.486], [7.828, 4.767, 21.051], [7.68, 4.168, 25.201], [5.878, 1.994, 22.123], [9.427, 5.317, 25.631], [0.898, 9.748, 12.57], [0.679, 4.167, 25.208], [2.468, 1.594, 21.914], [5.927, 2.878, 25.573], [0.04, 1.316, 14.882], [0.679, 0.384, 23.814], [0.68, 5.632, 23.815], [2.427, 2.877, 25.578], [9.43, 6.751, 24.102], [4.17, 8.162, 23.619], [9.447, 1.879, 21.954], [4.177, 5.636, 23.814], [9.87, 2.601, 19.58], [10.134, 8.419, 17.417], [4.638, 7.502, 19.731], [1.204, 4.836, 18.576], [2.788, 1.055, 14.305], [9.496, 9.21, 14.71], [4.796, 8.196, 17.224], [2.565, 5.128, 14.535], [4.843, 2.242, 12.109], [9.566, 3.09, 14.612], [2.019, 2.765, 16.505], [1.077, 1.083, 13.061], [3.18, 9.576, 18.752], [2.014, 2.952, 13.014], [6.041, 8.487, 14.266], [1.812, 2.252, 19.526], [8.257, 9.404, 19.21], [5.771, 0.081, 18.03], [8.541, 7.229, 13.164], [0.101, 10.05, 16.172], [7.662, 3.754, 14.723], [9.391, 7.129, 21.969], [8.163, 7.812, 17.957], [6.165, 3.449, 13.161], [6.788, 2.938, 17.448], [10.171, 8.213, 12.624], [7.845, 8.016, 14.795], [4.944, 3.355, 14.725], [2.996, 3.212, 14.856], [2.642, 0.449, 20.089], [7.564, 1.355, 20.034], [0.748, 10.26, 20.212], [2.609, 6.972, 18.329], [0.715, 6.644, 17.688], [9.27, 6.005, 18.286], [2.421, 3.261, 11.132], [0.627, 2.905, 17.944], [0.237, 4.713, 21.093]]}, "structure_after_r2SCAN": {"cell_angstrom": [10.5, 10.5, 31.0], "elements": "O O O O Si O O Si Si Si O O Si O O O O Si Si O O O O O Si Si O Si O O O O O Si Si Si O Si Si Si Si O O O O O O Si O O O O O O O O O O Si Si Si O O Si O O Si O O O Si O O O Hf O O Hf O O O Hf O O Hf O Hf Hf O O O O Hf Hf Hf O O O Hf Hf O O O O O O O Hf Hf Hf Hf O O Hf Hf O O O O Hf O O Hf Hf O Hf O Hf O O O Hf O O O O O O Hf O O O O O O O O O O O O Sn O Sn O O O O O O O Sn O O Sn Sn O Sn Sn O Sn Sn O O O Sn O Sn Sn O", "tags": "010010111110011101101110100110101000000001110010011010100001000001101110212112121222212221121112211222222211111112221111121121121212121222221211111111111111111111111111111111111111", "positions_angstrom": [[6.782, 2.084, 7.605], [7.972, 6.672, 15.995], [2.41, 1.189, 8.402], [6.141, 0.869, 5.365], [1.218, 5.858, 14.161], [6.708, 7.78, 6.633], [3.657, 9.166, 13.567], [8.934, 2.379, 11.216], [10.156, 4.854, 9.852], [3.913, 8.108, 18.178], [2.059, 9.637, 15.693], [4.824, 8.987, 5.486], [7.979, 6.825, 7.052], [3.892, 3.517, 9.928], [4.796, 6.001, 10.03], [9.505, 6.16, 10.489], [10.348, 5.186, 8.287], [2.513, 0.391, 9.817], [8.594, 7.415, 10.009], [9.706, 1.882, 8.007], [1.631, 1.414, 10.808], [10.336, 0.845, 17.515], [7.546, 2.476, 12.006], [5.014, 4.557, 7.802], [5.237, 0.926, 11.268], [10.426, 5.354, 6.671], [1.465, 5.712, 6.22], [3.311, 10.154, 14.8], [2.072, 9.383, 9.48], [2.702, 5.34, 8.497], [1.068, 4.599, 10.577], [10.083, 3.88, 6.115], [10.006, 2.353, 12.478], [9.359, 0.531, 8.842], [7.016, 2.098, 5.992], [4.957, 0.007, 6.093], [5.346, 5.989, 5.543], [6.513, 0.741, 8.462], [1.21, 9.049, 8.125], [5.143, 7.518, 6.153], [9.977, 2.309, 6.461], [7.08, 7.114, 10.478], [9.349, 8.645, 10.74], [0.83, 6.596, 15.548], [9.336, 6.486, 6.176], [7.905, 10.429, 8.48], [3.89, 0.328, 10.589], [2.366, 6.455, 7.37], [0.948, 1.643, 6.126], [5.754, 10.229, 12.235], [6.177, 1.156, 9.973], [7.331, 5.355, 7.241], [1.162, 6.941, 12.954], [8.602, 1.874, 5.652], [9.172, 3.611, 10.202], [1.222, 7.476, 7.916], [6.362, 3.542, 5.592], [3.753, 7.246, 7.016], [2.174, 0.802, 6.806], [5.122, 8.886, 12.927], [5.979, 4.816, 6.522], [10.334, 9.829, 8.401], [5.356, 10.391, 7.691], [4.13, 4.898, 9.118], [1.809, 9.721, 6.778], [4.982, 7.674, 11.897], [5.804, 6.47, 11.212], [3.577, 0.885, 5.986], [9.272, 1.022, 10.393], [6.098, 5.248, 12.219], [5.715, 9.604, 16.569], [8.545, 7.534, 8.371], [7.852, 5.66, 23.493], [4.232, 4.968, 20.026], [2.6, 6.779, 23.79], [2.539, 6.99, 21.58], [4.724, 10.424, 15.571], [9.602, 1.528, 23.791], [7.736, 7.164, 19.628], [7.85, 8.186, 23.301], [6.122, 3.517, 19.927], [4.35, 4.196, 24.89], [4.342, 2.939, 23.307], [6.1, 8.152, 25.253], [2.6, 1.53, 23.791], [7.318, 9.17, 16.306], [6.102, 6.778, 23.785], [4.349, 9.445, 24.888], [2.603, 5.345, 25.32], [9.689, 3.632, 16.446], [0.695, 7.21, 19.64], [0.847, 8.186, 23.304], [7.856, 8.579, 21.145], [9.551, 0.498, 19.498], [4.327, 3.046, 21.1], [6.103, 5.344, 25.313], [0.848, 2.936, 23.308], [6.13, 9.546, 21.199], [6.181, 1.847, 18.569], [6.101, 1.528, 23.79], [9.601, 2.901, 25.261], [2.598, 8.152, 25.259], [6.1, 0.092, 25.316], [2.601, 0.094, 25.317], [4.35, 0.413, 23.497], [7.85, 2.936, 23.305], [6.655, 5.528, 17.944], [9.506, 5.876, 20.086], [7.764, 2.822, 21.184], [0.905, 2.827, 21.072], [4.583, 8.384, 21.278], [4.405, 1.635, 19.606], [9.524, 9.672, 21.289], [0.85, 9.441, 24.888], [7.851, 9.44, 24.886], [9.601, 0.091, 25.318], [2.565, 4.057, 21.432], [2.862, 9.446, 21.18], [6.065, 6.88, 21.648], [7.838, 4.609, 16.623], [10.588, 4.726, 13.856], [7.851, 0.411, 23.499], [2.309, 5.583, 20.133], [6.149, 5.642, 19.814], [9.6, 8.149, 25.256], [0.868, 8.586, 21.179], [7.979, 4.79, 20.753], [7.852, 4.194, 24.886], [6.046, 1.996, 21.802], [9.6, 5.343, 25.315], [0.968, 9.788, 12.395], [0.851, 4.193, 24.892], [2.634, 1.618, 21.605], [6.1, 2.904, 25.258], [0.065, 1.334, 14.728], [0.851, 0.41, 23.498], [0.853, 5.658, 23.499], [2.599, 2.903, 25.263], [9.603, 6.777, 23.786], [4.342, 8.188, 23.303], [9.607, 1.856, 21.636], [4.35, 5.662, 23.498], [9.972, 2.69, 19.356], [10.223, 8.448, 17.187], [4.802, 7.517, 19.438], [1.312, 4.862, 18.317], [2.857, 1.08, 14.14], [9.582, 9.238, 14.49], [4.957, 8.208, 16.94], [2.686, 5.171, 14.314], [4.884, 2.273, 12.097], [9.658, 3.153, 14.424], [2.104, 2.79, 16.302], [1.122, 1.101, 12.953], [3.337, 9.578, 18.466], [2.039, 2.982, 12.92], [6.076, 8.468, 14.146], [1.898, 2.236, 19.243], [8.402, 9.42, 19.005], [5.918, 0.089, 17.805], [8.637, 7.221, 13.009], [0.152, 10.084, 15.987], [7.758, 3.836, 14.538], [9.555, 7.138, 21.647], [8.289, 7.854, 17.715], [6.221, 3.492, 13.085], [6.928, 2.96, 17.169], [10.261, 8.244, 12.504], [7.915, 8.058, 14.584], [5.028, 3.404, 14.659], [3.088, 3.261, 14.687], [2.779, 0.463, 19.783], [7.705, 1.387, 19.732], [0.906, 10.238, 19.898], [2.769, 6.975, 18.04], [0.844, 6.691, 17.468], [9.385, 6.008, 17.995], [2.359, 3.286, 11.038], [0.705, 2.938, 17.711], [0.403, 4.755, 20.852]]}, "run_times": ["melt and quench of 2 cells with the learned potential PET-MAD, 64 runs (180 atoms): 2,368 to 6,278 s each on 4 vCPUs (AMD EPYC, Intel Xeon).", "r²SCAN relaxation, 126 runs (180 atoms): 95 to 953 s each on 16 vCPUs (AMD EPYC, Intel Xeon).", "HSE06 single point, 4 runs (180 atoms): 495 to 912 s each on 16 vCPUs (AMD EPYC, Intel Xeon)."]}